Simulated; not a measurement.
{"material": "amorphous SiO₂/largely crystalline HfO₂ with an oxide layer of 75% Tb and 25% P", "family": "dipole layers between amorphous silica and largely crystalline hafnia", "design": {"dopant": "Tb", "codopant": "P", "share": 25}, "added_cations_1e14_per_cm2": {"P": 1.81, "Tb": 5.44}, "method": "Learned potentials made this structure. NEP89 quenched the two films, and PET-MAD relaxed them, and then, with every mass set to 25 u, melted the middle of the stack at 5000 K, held it at 3200 K for 4.5 ps, cooled it to 1400 K in 9 ps and then to 100 K, and relaxed it. r²SCAN in our DFT code at 500 eV (PAW, Γ point, dipole correction) then relaxed it for up to 12 steps, towards 0.12 eV/Å. Atoms tagged 0 stayed where the potentials put them, and those tagged 2 moved as one body. The undoped stacks' and crystalline oxides' values were calculated beforehand in our DFT code, with the same PAW files. A threshold shift is the vacuum step of a blank, which is the same stack with a layer of HfO₂, less this stack's. The learned potential is poor for open 4f shells, so it melted Y in place of Tb, and only the DFT relaxation tells the two apart. There Tb is trivalent, with its 4f electrons held in the core, so their levels are left out of the gap. In trials with P alone, no chain of bonds joined the silica to the hafnia in 3 of 16 cells. The shift of such a cell is that of two separate faces with the oxide between them, and not of a bonded gate stack.", "check_against_measurements": "This method missed its check: for six elements, differences between mean shifts were 0.32 V off, where 0.25 was allowed and predicting no change gives 0.44. That supports a large change's direction, and not its size. The other quantities are unchecked. No measured shift was compared for P. No measured shift was compared for Tb.", "limits": "There is no silicon channel, gate metal or fixed charge, and the layer was put at the interface by hand. The potentials have no explicit long-range electrostatics. PET-MAD's energies favour large dipoles more than r²SCAN's do, so it probably exaggerates differences between layers. The slab's free faces can set its gap. The melt's height is fixed by an assumed volume for each oxide, which the added thickness mostly repeats.", "note": "This is one small glass. Its step scatters from glass to glass by 0.6 to 1.2 V, depending on the layer, so only the mean of many is a prediction. A state's shares are as our DFT code divides it among the atoms, and another division would give other shares.", "caution": "Some of these results are doubtful; see the notes after them.", "zero_of_the_shifts": "The blank only adds HfO₂ to HfO₂, which should shift nothing, yet its vacuum step lies 0.26 ± 0.05 V from that of the stack with no layer, for an unknown cause. So the zero of these shifts is unsure by about that much, and those from the blank were mostly more negative than the measured ones.", "threshold_shift_of_all_cells_V": {"mean": -0.314, "standard_error": 0.079, "cells": 126, "mean_from_the_stack_with_no_layer": -0.048}, "r2SCAN": {"vacuum_step_hafnia_less_silica_eV": -0.882, "slab_gap_eV": 4.406, "highest_filled_state_shares": {"O": 0.95, "Si": 0.0, "Hf": 0.04, "Tb": 0.01, "P": 0.0}, "lowest_empty_state_shares": {"O": 0.4, "Si": 0.0, "Hf": 0.6, "Tb": 0.0, "P": 0.0}, "threshold_shift_V": -0.736, "largest_force_left_eV_per_angstrom": 0.919, "dopants": {"P": {"effective_coordination_number": 3.97, "oxygen_bond_angstrom": 1.545, "share_of_its_oxygens_on_Si": 0.12, "share_of_its_oxygens_on_Hf": 0.25}, "Tb": {"effective_coordination_number": 5.51, "oxygen_bond_angstrom": 2.285, "share_of_its_oxygens_on_Si": 0.39, "share_of_its_oxygens_on_Hf": 0.46}}, "Si_O_Si_bridges": 43, "oxygens_on_one_Si": 10, "O_O_bonds": 0}, "structure_from_the_learned_potentials": {"cell_angstrom": [10.5, 10.5, 30.0], "elements": "O O O O Si O Si O O O O O Si O O Si Si Si O Si Si O O O Si O Si O O Si O O O Si O O O O O Si Si O O Si O O O O O Si Si O O O O O O Si Si O Si O O O Si Si O O Si O O Si O O Hf Hf O O O O O O O O O Hf Hf O Hf O Hf Hf Hf Hf O O Hf O Hf O O O O O O O O Hf Hf O Hf Hf Hf O O O Hf O O O O O O Hf O Hf O O O O O O Hf Hf O O O Hf O O O O Hf Hf O Tb O Tb O O P O O Tb O Tb Tb P O O O O O Tb O O", "tags": "1011000011011110101110010000111011011111000100010111010000001110010100101121121211222112121112222122121112122222112222212112111112122121111222121111111111111111111111", "positions_angstrom": [[3.835, 8.475, 10.382], [8.443, 6.073, 8.017], [6.696, 2.538, 10.237], [8.784, 9.826, 14.847], [9.724, 2.888, 8.498], [2.887, 0.908, 8.203], [4.263, 3.494, 7.17], [10.034, 6.24, 6.007], [0.699, 8.817, 10.404], [0.821, 7.459, 12.651], [4.219, 4.968, 6.504], [9.859, 6.544, 10.501], [3.39, 1.844, 9.392], [6.077, 4.413, 12.113], [2.072, 0.411, 12.57], [7.697, 0.242, 6.028], [1.776, 7.754, 13.952], [8.454, 5.959, 6.384], [8.477, 3.337, 11.971], [1.944, 1.904, 11.933], [5.003, 5.625, 12.248], [3.634, 6.554, 8.365], [2.22, 6.694, 6.201], [9.888, 8.756, 16.81], [1.938, 1.7, 7.116], [7.77, 4.581, 5.793], [6.352, 8.117, 6.287], [4.83, 7.526, 6.143], [7.671, 5.056, 10.172], [6.136, 1.052, 10.566], [8.968, 0.848, 12.538], [3.028, 2.708, 6.414], [8.897, 8.816, 9.18], [9.026, 5.591, 9.46], [8.655, 2.882, 7.311], [9.465, 1.977, 9.916], [4.547, 5.958, 10.741], [3.18, 2.768, 12.452], [2.106, 1.966, 10.341], [9.435, 2.082, 11.579], [7.491, 9.409, 8.671], [9.236, 10.458, 5.584], [0.541, 7.594, 8.102], [0.73, 7.272, 11.034], [6.641, 9.567, 5.555], [3.904, 3.24, 8.763], [10.012, 4.357, 9.133], [6.771, 10.196, 9.922], [6.643, 8.289, 7.87], [3.533, 6.958, 9.951], [7.196, 3.848, 11.121], [5.396, 9.427, 13.734], [7.672, 0.173, 7.662], [5.943, 0.8, 12.126], [0.144, 10.117, 7.869], [0.609, 8.67, 5.7], [5.844, 3.1, 6.999], [0.024, 8.908, 8.95], [0.727, 7.261, 6.501], [7.322, 1.73, 5.476], [3.568, 3.623, 13.782], [4.924, 3.058, 14.413], [2.027, 6.521, 10.464], [1.306, 0.767, 5.944], [0.179, 10.134, 6.239], [4.829, 7.941, 14.054], [0.671, 2.4, 7.917], [0.425, 2.384, 12.264], [3.73, 6.478, 6.768], [7.495, 7.1, 5.742], [4.536, 0.993, 10.144], [7.357, 3.101, 6.382], [7.418, 5.392, 20.757], [10.244, 3.632, 18.837], [7.367, 7.1, 24.096], [1.141, 3.664, 20.33], [8.162, 7.424, 15.433], [8.514, 1.85, 24.524], [1.88, 6.428, 14.895], [8.841, 3.602, 22.711], [5.124, 1.897, 20.828], [7.611, 6.767, 18.667], [3.264, 5.347, 24.522], [0.867, 3.598, 22.518], [0.828, 8.85, 24.477], [1.115, 0.142, 20.27], [5.607, 2.986, 16.26], [8.516, 8.848, 24.524], [6.199, 3.704, 20.429], [6.115, 3.602, 22.512], [3.707, 1.801, 19.039], [9.102, 1.87, 19.154], [0.989, 7.274, 20.373], [7.367, 3.6, 24.098], [3.27, 8.854, 24.52], [6.074, 8.852, 24.465], [4.706, 8.852, 22.991], [3.752, 2.229, 16.892], [9.958, 8.851, 23.002], [3.269, 1.851, 24.52], [4.972, 6.806, 18.661], [3.586, 3.6, 22.703], [1.885, 8.872, 19.575], [2.274, 1.878, 20.638], [6.918, 1.668, 15.746], [3.59, 7.101, 22.711], [4.985, 3.597, 18.773], [4.706, 1.852, 22.991], [7.37, 0.099, 24.097], [0.825, 1.852, 24.479], [9.958, 1.852, 23.003], [2.12, 3.599, 24.101], [5.962, 10.372, 20.376], [10.23, 8.942, 20.898], [8.839, 7.104, 22.706], [6.07, 5.351, 24.468], [2.12, 7.1, 24.102], [6.116, 7.099, 22.51], [0.869, 7.103, 22.517], [4.855, 5.267, 20.792], [3.59, 0.103, 22.704], [10.214, 5.237, 20.913], [10.206, 0.184, 18.718], [2.124, 0.1, 24.103], [0.867, 1.257, 15.938], [6.16, 7.086, 20.322], [7.253, 8.753, 20.368], [10.174, 1.882, 20.817], [2.127, 0.7, 18.436], [0.822, 5.355, 24.469], [2.335, 3.465, 14.788], [8.512, 5.353, 24.521], [4.703, 5.35, 22.993], [3.75, 5.247, 18.877], [6.074, 1.853, 24.464], [4.885, 0.25, 18.8], [6.374, 4.719, 16.505], [1.868, 2.896, 16.61], [4.844, 8.719, 20.921], [8.842, 0.1, 22.712], [0.868, 0.1, 22.522], [6.117, 0.1, 22.511], [8.88, 5.296, 19.357], [9.954, 5.354, 22.997], [1.792, 7.28, 17.24], [6.371, 6.801, 16.773], [2.376, 3.527, 18.652], [7.025, 0.484, 14.009], [1.281, 9.045, 14.786], [3.789, 5.122, 13.198], [8.576, 8.766, 15.992], [5.596, 6.932, 13.008], [7.496, 9.185, 17.017], [8.833, 8.841, 18.968], [7.663, 0.711, 19.671], [4.026, 9.883, 11.959], [1.398, 9.541, 17.185], [1.926, 6.012, 16.421], [0.914, 4.878, 16.608], [3.288, 5.352, 16.819], [4.759, 7.554, 15.562], [7.752, 3.443, 19.152], [3.279, 8.101, 13.359], [0.238, 0.349, 14.064], [10.115, 6.954, 19.034], [2.187, 5.577, 20.135]]}, "structure_after_r2SCAN": {"cell_angstrom": [10.5, 10.5, 30.0], "elements": "O O O O Si O Si O O O O O Si O O Si Si Si O Si Si O O O Si O Si O O Si O O O Si O O O O O Si Si O O Si O O O O O Si Si O O O O O O Si Si O Si O O O Si Si O O Si O O Si O O Hf Hf O O O O O O O O O Hf Hf O Hf O Hf Hf Hf Hf O O Hf O Hf O O O O O O O O Hf Hf O Hf Hf Hf O O O Hf O O O O O O Hf O Hf O O O O O O Hf Hf O O O Hf O O O O Hf Hf O Tb O Tb O O P O O Tb O Tb Tb P O O O O O Tb O O", "tags": "1011000011011110101110010000111011011111000100010111010000001110010100101121121211222112121112222122121112122222112222212112111112122121111222121111111111111111111111", "positions_angstrom": [[3.892, 8.326, 10.412], [8.443, 6.073, 8.017], [6.722, 2.439, 10.345], [8.312, 9.437, 14.532], [9.724, 2.888, 8.498], [2.887, 0.908, 8.203], [4.263, 3.494, 7.17], [10.034, 6.24, 6.007], [0.69, 8.779, 10.397], [0.561, 7.345, 12.572], [4.219, 4.968, 6.504], [9.757, 6.535, 10.45], [3.401, 1.835, 9.395], [6.178, 4.339, 12.17], [1.772, 0.075, 12.367], [7.697, 0.242, 6.028], [1.57, 7.532, 13.825], [8.454, 5.959, 6.384], [8.595, 3.397, 11.922], [1.881, 1.629, 11.877], [4.912, 5.342, 12.332], [3.634, 6.554, 8.365], [2.22, 6.694, 6.201], [9.342, 8.091, 16.405], [1.938, 1.7, 7.116], [7.77, 4.581, 5.793], [6.352, 8.117, 6.287], [4.83, 7.526, 6.143], [7.606, 4.967, 10.088], [6.126, 0.957, 10.616], [8.818, 0.828, 12.419], [3.028, 2.708, 6.414], [8.902, 8.822, 9.17], [8.972, 5.544, 9.44], [8.655, 2.882, 7.311], [9.452, 1.956, 9.877], [4.371, 5.735, 10.856], [3.436, 2.001, 12.352], [2.08, 1.958, 10.303], [9.426, 2.055, 11.542], [7.491, 9.409, 8.671], [9.236, 10.458, 5.584], [0.541, 7.594, 8.102], [0.64, 7.212, 10.959], [6.641, 9.567, 5.555], [3.904, 3.24, 8.763], [10.012, 4.357, 9.133], [6.766, 10.139, 9.924], [6.643, 8.289, 7.87], [3.503, 6.833, 9.985], [7.248, 3.791, 11.126], [5.099, 9.292, 13.796], [7.672, 0.173, 7.662], [5.891, 0.605, 12.147], [0.144, 10.117, 7.869], [0.609, 8.67, 5.7], [5.844, 3.1, 6.999], [0.024, 8.908, 8.95], [0.727, 7.261, 6.501], [7.322, 1.73, 5.476], [3.746, 2.873, 13.703], [4.986, 2.137, 14.484], [1.955, 6.465, 10.436], [1.306, 0.767, 5.944], [0.179, 10.134, 6.239], [4.469, 7.815, 14.032], [0.671, 2.4, 7.917], [0.43, 2.272, 12.217], [3.73, 6.478, 6.768], [7.495, 7.1, 5.742], [4.555, 0.949, 10.092], [7.357, 3.101, 6.382], [6.62, 4.826, 20.372], [9.415, 3.13, 18.422], [6.535, 6.522, 23.726], [0.303, 3.052, 19.934], [7.529, 6.998, 14.981], [7.683, 1.272, 24.153], [1.682, 6.098, 14.61], [8.009, 3.024, 22.34], [4.34, 1.333, 20.462], [6.867, 6.283, 18.346], [2.433, 4.769, 24.151], [0.035, 3.02, 22.148], [-0.004, 8.272, 24.106], [0.291, -0.4, 19.918], [5.294, 2.47, 16.566], [7.684, 8.27, 24.154], [5.435, 3.158, 20.102], [5.284, 3.024, 22.141], [2.967, 1.188, 18.707], [8.298, 1.276, 18.507], [0.161, 6.64, 20.048], [6.535, 3.022, 23.727], [2.439, 8.276, 24.15], [5.243, 8.274, 24.095], [3.875, 8.274, 22.62], [3.25, 1.63, 16.668], [9.127, 8.273, 22.631], [2.438, 1.273, 24.15], [4.234, 6.238, 18.309], [2.754, 3.022, 22.333], [1.096, 8.219, 19.296], [1.45, 1.326, 20.285], [6.869, 1.293, 16.381], [2.759, 6.523, 22.34], [4.277, 3.106, 18.429], [3.874, 1.274, 22.62], [6.538, -0.479, 23.727], [-0.006, 1.274, 24.108], [9.126, 1.274, 22.632], [1.288, 3.021, 23.73], [5.265, 9.82, 20.025], [9.422, 8.356, 20.532], [8.007, 6.526, 22.335], [5.238, 4.773, 24.098], [1.288, 6.522, 23.731], [5.285, 6.521, 22.139], [0.037, 6.525, 22.147], [4.04, 4.699, 20.435], [2.758, -0.475, 22.334], [9.382, 4.669, 20.54], [9.518, -0.406, 18.287], [1.293, -0.478, 23.732], [0.209, 1.092, 15.538], [5.386, 6.554, 19.971], [6.513, 8.188, 20.051], [9.349, 1.317, 20.306], [1.498, -0.039, 18.186], [-0.01, 4.777, 24.099], [2.305, 2.773, 14.398], [7.681, 4.775, 24.15], [3.872, 4.772, 22.622], [2.957, 4.751, 18.59], [5.242, 1.275, 24.094], [4.255, -0.278, 18.418], [5.931, 4.252, 16.312], [1.456, 2.462, 16.153], [4.078, 8.178, 20.536], [8.011, -0.478, 22.341], [0.037, -0.478, 22.151], [5.286, -0.478, 22.141], [8.096, 4.718, 18.968], [9.122, 4.776, 22.626], [1.431, 6.426, 17.128], [5.781, 6.356, 16.445], [1.636, 2.969, 18.285], [6.608, 0.457, 14.269], [1.055, 8.714, 14.772], [3.915, 4.43, 13.266], [8.049, 8.283, 15.584], [5.292, 6.685, 13.174], [6.968, 8.743, 16.6], [8.094, 8.299, 18.61], [6.987, 0.092, 19.278], [3.909, 9.845, 11.91], [0.878, 8.692, 17.076], [1.573, 5.393, 16.006], [0.473, 4.336, 15.927], [2.857, 4.599, 16.389], [4.132, 7.389, 15.505], [6.927, 2.836, 18.785], [3.022, 7.935, 13.177], [-0.118, -0.051, 13.798], [9.369, 6.349, 18.621], [1.379, 4.97, 19.851]]}, "notes_on_the_results": {"known_limit": "Where our DFT code holds a lanthanide's 4f shell in the core, it uses pslibrary's PAW files with an added f projector. That projector was set by agreement with VASP, so a repeat in VASP isn't wholly independent. "}, "run_times": ["melt and quench of 2 cells with the learned potential PET-MAD, 64 runs (166 atoms): 2,420 to 5,360 s each on 4 vCPUs (AMD EPYC, Intel Xeon).", "r²SCAN relaxation in our DFT code, 128 runs (166 atoms): 146 to 1,028 s each on 16 vCPUs (AMD EPYC, Intel Xeon).", "HSE06 single point in our DFT code, 4 runs (166 atoms): 544 to 955 s each on 16 vCPUs (AMD EPYC, Intel Xeon)."]}